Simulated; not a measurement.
{"formula": "Cs2AgVS4", "space_group": "Fddd", "property": "the gap and the moments in a hybrid functional", "method": {"name": "a hybrid functional, starting from the crystal as relaxed in r²SCAN+rVV10", "program": "dft", "settings": {"hybrid": "r2SCANh"}, "run_in": "r²SCANh", "as_run": ["The DFT code calculated the crystal as relaxed in r²SCAN+rVV10, with no atom moved, in r²SCANh, which has 10% exact exchange at every range, with the rest of exchange and correlation from r²SCAN."], "in_general": "Bands and any moments are made self-consistent in the hybrid from the ground state's magnetic order, with atoms held and without spin–orbit coupling. The less a crystal screens, the more exact exchange it needs. In our tests against 125 nonmagnetic solids' measured gaps, HSE06 was mostly nearer where PBE0 gave under 5 eV, which averaged 0.5 too wide. PBE0 was nearer above. Beyond 6.5 eV both fell short. The DFT code gives the levels and the moments, and our own scripts find the band edges among them."}, "notes": ["The DFT code calculated the crystal as relaxed in r²SCAN+rVV10, with no atom moved, in r²SCANh, which has 10% exact exchange at every range, with the rest of exchange and correlation from r²SCAN."], "structure": {"origin_choice": 2, "cell": {"a": 5.812, "b": 13.916, "c": 23.981}, "sites": [["Cs", "16g", 0.125, 0.125, 0.4448], ["Ag", "8a", 0.125, 0.125, 0.125], ["V", "8b", 0.125, 0.125, 0.625], ["S", "32h", 0.0799, 0.2823, 0.9283]], "relaxed_in": "r²SCAN+rVV10", "starting_structure": "a measured one from the Crystallography Open Database"}, "values": {"band_gap_by_r²SCANh_in_eV": 2.29}, "notes_on_the_results": {"notes": ["Band gap (r²SCANh): 2.29 eV, indirect, from a point near k = (0.52, 0, 0.05) to Γ. The least direct gap is 2.46 eV, at a point near k = (0.52, 0, 0.05). r²SCAN+rVV10's own gap is 1.61 eV, and its least direct gap is 1.79 eV. Here k is in the reciprocal axes of the conventional cell."]}, "run_times": {"this_calculation": ["r²SCANh single point with band energies (16 atoms, 24 k-points, bands at 1 k-point): 29 s on 16 vCPUs (AMD EPYC)."]}}